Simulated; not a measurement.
{"formula": "Nb2Ir2GaSb", "space_group": "I-42d", "property": "point defect", "of": {"defect": "Ir vacancy"}, "method": {"name": "HSE06 supercell at one k-point, with the atoms held where r²SCAN left them after a search in PBEsol, and corrected for its size", "program": "VASP 6.6.1, with our DFT code for the band gap and the permittivities, and pydefect 0.10.1 for the correction"}, "notes": ["The remaining notes are on the crystal's structure and ground state.", "In an intermetallic compound, boride, carbide or silicide of a transition metal, the gap in r²SCAN can be too wide as well as too narrow."], "caution": "Some of these results are doubtful; see the notes after them.", "values": {"host_band_gap_eV": 0.97, "stable_charges": [1, 0], "transition_levels": [{"charges": "+1/0", "above_valence_band_eV": null, "below_conduction_band_eV": null}]}, "structure": {"cell": {"a": 6.107, "c": 12.198}, "sites": [["Nb", "8c", 0, 0, 0.2445], ["Ir", "8d", 0.2458, 0.25, 0.125], ["Ga", "4a", 0, 0, 0], ["Sb", "4b", 0, 0, 0.5]], "relaxed_in": "r²SCAN", "starting_structure": "a calculated one from the Open Quantum Materials Database"}, "ground_state": {"method": "r²SCAN", "program": "our DFT code", "energy_above_hull_meV_per_atom": 0, "magnetic_order": "none"}, "notes_on_the_results": {"notes": ["Charges from +3 to −1 were calculated, in a supercell of 60 atoms whose images lie 11.4 Å apart. There, at one mean-value k-point, away from Γ, VASP relaxed ten defect structures with PBEsol, and then, with r²SCAN, the best at each charge that the defect held. A relaxation stops, often at its first step in the second functional, once it is predicted to gain under 4 meV more in the first or 8 meV in the second, and that gain is counted. One that runs out of steps may have up to 50 meV left. The size correction (after Kumagai and Oba) uses a static permittivity of 28, from our DFT code's perturbation theory with r²SCAN. That functional gives this crystal a direct gap of only 0.55 eV, so the permittivity is a rough one, from a coarse k-mesh that avoids the points of high symmetry.", "VASP then ran HSE06 on two of the defect's structures and on the perfect cell, with the atoms held. Those are the states that were stable in r²SCAN or might become so, and the hybrid hasn't tested any other charge. The valence-band top is the perfect cell's highest level, moved by r²SCAN's step from its k-point to the true top, and the gap of 1.0 eV is HSE06's by our DFT code. These values leave out spin–orbit coupling, which narrows the ground state's gap by 0.02 eV.", "A carrier is widely spread in the hybrid. In so small a cell its exchange with itself and the size correction then make its level too deep, so that isn't settled.", "As the Fermi level rises through the gap, the defect's charge goes from +1 to 0. (+1/0) isn't settled, and came out 0.96 eV above the valence-band top and 0.02 eV below the conduction-band bottom. No negative state was found to be stable in the gap.", "Counting from the valence-band top, the study from r²SCAN's energies, in the same gap, has (+1/0) shallow, under 0.01 eV from the conduction-band bottom by a hydrogen-like model.", "At a charge of +1, its 4 nearest Nb (at first 2.59 to 2.70 Å away) move about 0.1 Å inwards, its 2 nearest Ga (at first 2.63 Å away) move about 0.05 Å inwards, and its 2 nearest Sb (at first 2.66 Å away) move about 0.15 Å inwards. At a charge of 0, with one unpaired electron and 41% of the atoms' spin on four Nb, its 4 nearest Nb (at first 2.59 to 2.70 Å away) move about 0.1 Å inwards, its 2 nearest Ga (at first 2.63 Å away) move about 0.05 Å inwards, and its 2 nearest Sb (at first 2.66 Å away) move about 0.15 Å inwards.", "At a charge of 0 a carrier has a wide orbital, which in so small a cell gains up to 0.12 eV too much by exchange with itself, so it may be bound that much less."], "on_the_method": {"known_error": "This sort of defect wasn't checked systematically, but donors' levels deeper than 0.1 eV were 0.3 eV from measured ones on average, and anion vacancies' 0.5 eV."}}, "run_times": {"this_property": ["Our DFT code, r²SCAN single point (12 atoms, 36 k-points): 15 s on 4 vCPUs (Intel Xeon).", "Our DFT code, HSE06 single point with band energies (12 atoms, 75 k-points, bands at 4 k-points): 89 s on 16 vCPUs (AMD EPYC).", "Our DFT code, r²SCAN single point with band energies (12 atoms, 75 k-points, bands at 4 k-points): 15 s on 4 vCPUs (Intel Xeon).", "Our DFT code, r²SCAN DFPT permittivity and Born charges with their ground state (12 atoms, 32 k-points): 17 min on 4 vCPUs (Intel Xeon).", "Our DFT code, r²SCAN DFPT Γ-point phonons with their ground state (12 atoms, 32 k-points): 15 min on 16 vCPUs (Intel Xeon).", "pydefect, finite-size charge corrections, 10 runs: 2 to 3 s each on 4 vCPUs, summing to 24 s.", "Its runs, timed or not, include those on the perfect crystal, and the semilocal search for the defect's structures."]}}